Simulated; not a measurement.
{"formula": "Ag5Au4Sb", "space_group": "P-1", "property": "Mössbauer parameters", "of": {"nucleus": "197Au"}, "method": {"name": "r²SCAN", "program": "dft", "known_error": "Those of linear gold(I) were 11 to 38% too small, and those of square-planar gold(III) up to 1.9 mm/s off, most of all where the measured one is near zero."}, "notes": ["Spin–orbit coupling is left out, which can move the gradients at and beside Au and Sb. In our tests it moved some heavy elements' by next to nothing, and Bi's in Bi₂Se₃ by over half."], "structure": {"cell": {"a": 5.065, "b": 5.921, "c": 6.591, "alpha": 76.58, "beta": 75.23, "gamma": 74.45}, "sites": [["Ag", "1a", 0, 0, 0], ["Ag", "2i", 0.2043, 0.2966, 0.5934], ["Ag", "2i", 0.4056, 0.0956, 0.2029], ["Au", "2i", 0.2003, 0.8047, 0.5963], ["Au", "2i", 0.3946, 0.6078, 0.2046], ["Sb", "1c", 0, 0.5, 0]], "relaxed_in": "r²SCAN", "starting_structure": "a calculated one from the Alexandria database"}, "values": {"sites": {"Au1": {"isomer_shift_mm_per_s": null, "quadrupole_splitting_mm_per_s": 0.49, "Vzz_1e21_V_per_m2": 4.36, "asymmetry": 0.55, "Vzz_axis": "at 31° to its shortest bond (to Ag)"}, "Au2": {"isomer_shift_mm_per_s": null, "quadrupole_splitting_mm_per_s": 0.39, "Vzz_1e21_V_per_m2": 3.67, "asymmetry": 0.25, "Vzz_axis": "at 52° to its shortest bond (to Ag)"}}}, "ground_state": {"method": "r²SCAN", "program": "dft", "energy_above_hull_meV_per_atom": 49, "magnetic_order": "none"}, "notes_on_the_results": {"notes": ["The parameters are for atoms at rest. Velocities are for the γ ray of 77.3 keV. The splitting has the sign of eQVzz, for the ground level's tabulated quadrupole moment Q of +547 mb (Stone, IAEA, INDC(NDS)-0833, 2021). A site's number counts its element's sites in the structure's order.", "At Au1 the isomer shift comes out as +0.74 mm/s.", "At Au2 the isomer shift comes out as +0.92 mm/s.", "By Löwdin's projections in the DFT code, Au1's d orbitals hold 9.79 electrons, and dxy + dx²−y² − (dxz + dyz)/2 − dz² is +0.01, with z along the axis of Vzz; Au2's d orbitals hold 9.77 electrons, and dxy + dx²−y² − (dxz + dyz)/2 − dz² is +0.02, with z along the axis of Vzz. These counts move charge from anions to cations, so they compare only between sites with like neighbours, and to about 0.03 electron. A positive imbalance makes Vzz more positive, but uneven p orbitals, which aren't counted, often outweigh it.", "The isomer shift is against a source in Pt, from the density at the nucleus by a straight line that is fitted to the measured shifts of 12 sites. It misses those by nearly a fifth of their range, so the shift isn't given as a value."]}, "run_times": {"this_property": ["r²SCAN single point with electric field gradients (10 atoms, 2,244 k-points): 2.7 min on 16 vCPUs (Intel Xeon).", "r²SCAN single point with electric field gradients on a coarser k-mesh as a check (10 atoms, 1,040 k-points): 63 s on 16 vCPUs (Intel Xeon).", "r²SCAN single point (10 atoms, 560 k-points): 59 s on 16 vCPUs (Intel Xeon).", "Together these used 76 vCPU-minutes."]}}